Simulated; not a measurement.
{"formula": "Sb2Se3", "space_group": "Pnma", "property": "an insulator's quasiparticle gap, as photoemission measures it", "method": {"name": "G₀W₀, starting from the crystal as relaxed in r²SCAN+rVV10", "program": "dft", "settings": {"start": "PBE"}, "as_run": ["G₀W₀ from PBE, by the DFT code, on the structure that r²SCAN+rVV10 relaxed in the DFT code, with the screening's full dependence on frequency and without spin–orbit coupling or phonons."], "by_quantity": ["band gap, least direct gap: G₀W₀ from PBE"], "in_general": "One step of many-body perturbation theory corrects a starting functional's band edges for screened exchange and correlation. Excitons, phonons and spin–orbit coupling, which usually lower absorption edges, are left out. Started from r²SCAN it averaged 0.1 eV above 24 simple solids' measured gaps, and started from HSE06 0.3, scattering by 0.2. From r²SCAN, shallow filled d levels left gaps too narrow, by 1.4 eV in CuCl and 0.5 in ZnO, probably partly because our basis is incomplete. The DFT code calculates the quasiparticle levels. Our own scripts extrapolate them in plane waves and k-points, interpolate the corrections onto the crystal's denser bands, and for heavy atoms may estimate spin–orbit coupling from its effect in r²SCAN.", "caveats": ["One step of GW depends on its start. From PBE it usually leaves gaps too narrow, most with shallow filled d levels, or where it more than doubles PBE's gap."]}, "notes": ["G₀W₀ from PBE, by the DFT code, on the structure that r²SCAN+rVV10 relaxed in the DFT code, with the screening's full dependence on frequency and without spin–orbit coupling or phonons."], "caution": "Some of these results are doubtful; see the notes after them.", "values": {"band_gap_by_G₀W₀_from_PBE_in_eV": 1.38, "least_direct_gap_by_G₀W₀_from_PBE_in_eV": 1.41, "excess_of_the_least_direct_gap_over_the_band_gap_by_G₀W₀_from_PBE_in_eV": 0.03}, "structure": {"cell": {"a": 12.01, "b": 3.989, "c": 11.599}, "sites": [["Sb", "4c", 0.0302, 0.25, 0.1708], ["Sb", "4c", 0.3551, 0.25, 0.9615], ["Se", "4c", 0.053, 0.25, 0.6287], ["Se", "4c", 0.2105, 0.25, 0.306], ["Se", "4c", 0.372, 0.25, 0.5541]], "relaxed_in": "r²SCAN+rVV10", "starting_structure": "a measured one from the Crystallography Open Database"}, "notes_on_the_results": {"notes": ["Band gap by G₀W₀: 1.38 eV, indirect, from a point near k = (0.33, 0, 0.17) to a point near k = (0, 0, 0.33). At their nearest, the two edges' k-points lie 0.20 Å⁻¹ apart. The least direct gap is 1.41 eV, at a point near k = (0, 0, 0.22). Other k-points, in another valley or along a flat band, lie so near an edge in energy that whether the gap is direct is too close to tell. Taken at face value, the conduction band is 0.05 eV higher at the zone-boundary point k = (0.5, 0, 0.5) than at a point near k = (0, 0, 0.33). Here k is in the reciprocal axes of the conventional cell.", "In PBE, G₀W₀'s two edge states lie 0.95 eV apart. With bare exact exchange in place of PBE's exchange and correlation they would lie 5.4 eV apart, so screening takes back 4.0 eV. The quasiparticles' weights Z are 0.74 at the top and 0.77 at the bottom.", "Convergence: 12 k-points, with the screening and the empty bands cut off at 100 eV, give an unconverged 1.26 eV. Extrapolating the mesh, from 4 and 12 points, changes that by +0.02 eV. Extrapolating the basis, by runs with harder PAW files and cutoffs of up to 260 eV on a coarser mesh, and by a remainder that is fitted to higher cutoffs in small cells, changes it by +0.10 eV. An edge lies between the mesh's points, where the correction is interpolated. The numerical error is about ±0.06 eV, mostly from the basis.", "Spin–orbit coupling narrows r²SCAN's gap by 0.09 eV."], "on_the_method": {"caveats": ["An edge lies between the mesh's points, where the correction is interpolated. The numerical error is about ±0.06 eV, mostly from the basis."], "uncertainty_of_the_calculation": {"band gap": "0.06 eV"}}}, "run_times": {"this_calculation": ["G₀W₀@PBE quasiparticle energies with their ground state, 3 runs (20 atoms): from 6.5 min (2 k-points, 1,418 bands, 100 eV screening cutoff) to 28 min (2 k-points, 1,538 bands, 105 eV screening cutoff) on 4 vCPUs (AMD EPYC), summing to 48 min.", "G₀W₀@PBE quasiparticle energies with their ground state, 2 runs (20 atoms): 8.9 min (2 k-points, 2,854 bands, 165 eV screening cutoff) and 18 min (12 k-points, 1,418 bands, 100 eV screening cutoff) on 16 vCPUs (AMD EPYC).", "G₀W₀@PBE quasiparticle energies with their ground state (20 atoms, 2 k-points, 5,470 bands, 260 eV screening cutoff): 26 min on 60 vCPUs (AMD EPYC).", "r²SCAN+rVV10 single point with band energies (20 atoms, 20 k-points, bands at 4 k-points): 34 s on 4 vCPUs (AMD EPYC).", "r²SCAN single point (20 atoms, 20 k-points): 46 s on 4 vCPUs (Intel Xeon).", "r²SCAN single point (20 atoms, 84 k-points): 15 s on 16 vCPUs (Intel Xeon).", "r²SCAN single point with band energies, 3 runs (20 atoms, 20 k-points): from 21 s (bands at 35 k-points) to 61 s (bands at 59 k-points) on 16 vCPUs (Intel Xeon), summing to 1.9 min.", "r²SCAN single point with band energies (20 atoms, 20 k-points, bands at 5 k-points): 23 s on 4 vCPUs (AMD EPYC).", "r²SCAN+SOC single point with band energies (20 atoms, 20 k-points, with a search for the band edges over many further k-points): 32 min on 16 vCPUs (AMD EPYC).", "Together these used 46 vCPU-hours."]}}